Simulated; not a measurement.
{"formula": "Ba3AgZn3", "space_group": "C2/m", "property": "electric field gradients and quadrupole couplings", "method": {"name": "r²SCAN", "program": "dft", "known_error": "In our tests on 74 crystals, 83 quadrupole couplings of various elements lay typically 10% from the measured ones, and within 25% four times in five, though small ones can be far off."}, "notes": ["The gradients are for atoms at rest. Vzz is the tensor's principal value of largest size. A coupling is the size of eQVzz/h, for the isotope's tabulated quadrupole moment Q (Stone, IAEA, INDC(NDS)-0833, 2021). A site's number counts its element's sites in the structure's order."], "caution": "Some of these results are doubtful; see the notes after them.", "structure": {"cell": {"a": 11.914, "b": 4.802, "c": 16.812, "beta": 108.54}, "sites": [["Ba", "4i", 0.0447, 0, 0.2703], ["Ba", "4i", 0.1799, 0, 0.5777], ["Ba", "4i", 0.3181, 0, 0.9], ["Ag", "4i", 0.4023, 0, 0.123], ["Zn", "4i", 0.0512, 0, 0.9426], ["Zn", "4i", 0.3446, 0, 0.2702], ["Zn", "4i", 0.4824, 0, 0.5753]], "relaxed_in": "r²SCAN", "starting_structure": "a calculated one from the Alexandria database"}, "values": {"sites": {"Ba1": {"Vzz_1e21_V_per_m2": 4.58, "asymmetry": 0.59, "isotope": "137Ba", "quadrupole_coupling_size_MHz": 26.1, "highest_NQR_line_MHz": 13.8}, "Ba2": {"Vzz_1e21_V_per_m2": 3.48, "asymmetry": 0.76, "isotope": "137Ba", "quadrupole_coupling_size_MHz": 19.9, "highest_NQR_line_MHz": 10.8}, "Ba3": {"Vzz_1e21_V_per_m2": -4.07, "asymmetry": 0.57, "isotope": "137Ba", "quadrupole_coupling_size_MHz": 23.2, "highest_NQR_line_MHz": 12.2}, "Ag": {"Vzz_1e21_V_per_m2": 10.4, "asymmetry": 0.11}, "Zn1": {"Vzz_1e21_V_per_m2": 5.73, "asymmetry": 0.06, "Vzz_axis": "at 87° to its shortest bond (to Zn)", "isotope": "67Zn", "quadrupole_coupling_size_MHz": 16.9, "highest_NQR_line_MHz": 5.07}, "Zn2": {"Vzz_1e21_V_per_m2": -4.9, "asymmetry": 0.36, "Vzz_axis": "at 25° to its shortest bond (to Zn)", "isotope": "67Zn", "quadrupole_coupling_size_MHz": 14.4, "highest_NQR_line_MHz": 4.23}, "Zn3": {"Vzz_1e21_V_per_m2": -5.42, "asymmetry": 0.5, "Vzz_axis": "at 23° to its shortest bond (to Zn)", "isotope": "67Zn", "quadrupole_coupling_size_MHz": 16.0, "highest_NQR_line_MHz": 4.6}}}, "ground_state": {"method": "r²SCAN", "program": "dft", "energy_above_hull_meV_per_atom": 36, "magnetic_order": "none"}, "notes_on_the_results": {"notes": ["At Ba1, Ba2, Ba3 and Ag, a coarser mesh of k-points may change the gradient by up to a quarter, or by 0.04 × 10²¹ V/m² where it is small."]}, "run_times": {"this_property": ["r²SCAN single point with electric field gradients, 2 runs (14 atoms): 24 s (225 k-points) and 43 s (432 k-points) on 16 vCPUs (AMD EPYC)."]}}